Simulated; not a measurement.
{"formula": "La2CuAl", "space_group": "P2_1/m", "property": "relaxed structure and formation energy", "method": {"name": "r²SCAN", "program": "dft", "known_error": "On alloys and other crystals with few anions or none in our tests, it missed measured formation enthalpies by 0.05 eV per atom and volumes by 1.5% on average. Its competing phases and elements may have used any of our builds. Put on one zero, their energies agreed within 0.13 meV per atom in nine of ten, but about one magnetic run in fifty ended in another state."}, "notes": ["A learned potential took the relaxation's first steps, and DFT finished it. No distortion of lower symmetry was looked for, except any that an order of spins or orbitals brings, so the crystal may be unstable against one.", "The hull is built from a list of measured and predicted phases of these elements, in the same method. Most of those were relaxed by a learned potential and then loosely by DFT, which in a few left the potential's cell as it was.", "In our tests the cohesive energies of 22 transition metals missed by 0.4 eV per atom on average, and a compound carries its elements' errors in proportion.", "The states at the Fermi level are averaged over about 0.1 eV.", "A label such as La1 counts that element's sites, in the structure's order.", "The formation energy is relative to double hcp La, fcc Cu and fcc Al.", "Our list of phases has no other structure of this formula, so none was compared."], "structure": {"cell": {"a": 5.496, "b": 4.479, "c": 8.821, "beta": 97.12}, "sites": [["La", "2e", 0.2238, 0.25, 0.4395], ["La", "2e", 0.7333, 0.25, 0.908], ["Cu", "2e", 0.1819, 0.25, 0.7853], ["Al", "2e", 0.6895, 0.25, 0.2634]], "relaxed_in": "r²SCAN", "before_relaxation": {"source": "a calculated one from the Alexandria database", "space_group": "P2_1/m", "cell": {"a": 5.591, "b": 4.452, "c": 8.751, "beta": 98.53}, "sites": [["La", "2e", 0.2196, 0.25, 0.4377], ["La", "2e", 0.7309, 0.25, 0.91], ["Cu", "2e", 0.1786, 0.25, 0.789], ["Al", "2e", 0.6795, 0.25, 0.2678]]}}, "values": {"formation_energy_eV_per_atom": -0.287, "energy_above_hull_meV_per_atom": 27, "cohesive_energy_eV_per_atom": 4.12, "band_gap_eV": 0.0, "states_at_fermi_level_per_eV_per_atom": 0.52, "unenhanced_sommerfeld_coefficient_mJ_per_K2_per_mol_of_atoms": 1.22, "density_g_per_cm3": 5.68, "volume_Å3_per_atom": 26.94, "magnetic_order": "none", "dimensions_of_bonding": 3, "is_polar": false, "nearest_neighbours_Å": {"Cu–Al": 2.4, "La–Cu": 2.81}, "neighbours": {"La1": "3 Cu (1 at 3.09 and 2 at 3.58 Å), 4 Al (1 at 3.15, 1 at 3.16 and 2 at 3.44 Å) and 6 La (2 at 3.59, 2 at 3.82 and 2 at 3.83 Å)", "La2": "4 Cu (1 at 2.81, 1 at 3.09 and 2 at 3.50 Å), 3 Al (1 at 3.17 and 2 at 3.44 Å) and 6 La (2 at 3.83, 2 at 3.88 and 2 at 3.91 Å)", "Cu": "2 Al at 2.40 Å (137° apart) and 7 La (3 at 2.81 to 3.09 and 4 at 3.50 to 3.58 Å)", "Al": "2 Cu at 2.40 Å (137° apart) and 7 La at 3.15 to 3.44 Å"}, "lowest_mixture_of_other_formulas": [{"formula": "LaAl", "space_group": "Cmcm", "share_of_atoms": 0.5, "formation_energy_eV_per_atom": -0.466, "structure_is_from": "the Materials Project"}, {"formula": "LaCu", "space_group": "Pnma", "share_of_atoms": 0.5, "formation_energy_eV_per_atom": -0.162, "structure_is_from": "the Materials Project"}], "energy_above_that_mixture_meV_per_atom": 27}, "notes_on_the_results": {"notes": ["No lower state came from starting with parallel or opposed spins."]}, "run_times": {"relaxation_and_ground_state": ["The learned potential PET-MAD, first guess at the structure, which DFT may not use (8 atoms): 20 s on 4 vCPUs (AMD EPYC).", "r²SCAN single point, 2 runs (8 atoms): 23 s (50 k-points, spin-polarised) and 32 s (432 k-points) on 4 vCPUs (Intel Xeon).", "r²SCAN relaxation, 2 runs (8 atoms): 19 s (196 k-points, 3 steps) and 61 s (200 k-points, 7 steps) on 4 vCPUs (Intel Xeon).", "r²SCAN single point, 8 runs (spin-polarised, light settings): from 9 s (8 atoms, 210 k-points) to 43 s (16 atoms, 112 k-points) on 16 vCPUs (AMD EPYC), summing to 3.2 min.", "r²SCAN single point, 3 runs (8 atoms, light settings): from 14 s (224 k-points) to 16 s (210 k-points) on 4 vCPUs (AMD EPYC), summing to 45 s.", "r²SCAN single point with band energies (8 atoms, 210 k-points, bands at 303 k-points): 30 s on 4 vCPUs (Intel Xeon 6975P-C).", "Together these used 67 vCPU-minutes."]}}